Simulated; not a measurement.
{"formula": "NaLuS2", "space_group": "R-3m", "property": "phonon spectrum", "method": {"name": "harmonic phonons by finite displacements in r²SCAN", "program": "The DFT code for the forces and phonopy 4.13 for the interpolation, with our own scripts for the force constants and sums", "known_error": "In our tests of r²SCAN on insulators without moments, the highest optical frequency at Γ, without any longitudinal shift, was typically 1.3% from the measured one (91 crystals) and the entropy at 298 K 1.2% (62), with nine in ten within about 6 and 4%, but one soft polar mode was 30% too low."}, "notes": ["The force constants are from frozen waves at 8 distinct wavevectors, on a superlattice that is at least 15 Å across.", "The LO–TO splitting is from Born charges and ε∞ found by perturbation theory with r²SCAN.", "The optical frequencies at Γ are without the shift of the longitudinal modes.", "The sums over the modes are given whether or not the crystal survives to each temperature, and leave out anharmonicity and thermal expansion.", "An instability between the calculated wavevectors could be missed, as could a weak one to a uniform strain.", "The Debye temperature is that of a Debye spectrum with the same mean frequency, and can lie far from the usual one, which rests on the sound waves.", "The dispersion's lines are in the reciprocal axes of the conventional cell, and run from Γ up to the wave that doubles the primitive cell. A point with * is interpolated, which is least sure for the lowest branches, and can make a real mode imaginary. At ζ = 0 the longitudinal modes have their shift for that direction.", "Wavevectors q are in the reciprocal axes of the conventional cell.", "The remaining notes are on the crystal's structure and ground state.", "The gap in r²SCAN is typically 20 to 30% too narrow, by our tests."], "values": {"has_imaginary_modes": false, "highest_frequency_cm-1": 312, "optical_frequencies_at_gamma_cm-1": [122, 122, 190, 192, 192, 224, 224, 247, 290], "highest_longitudinal_frequency_at_gamma_cm-1": 312, "frequencies_at_zone_boundary_cm-1": {"q = (0, 0, 3/2)": [41, 41, 69, 120, 120, 184, 184, 194, 228, 228, 301, 307], "q = (0, 1/2, 1)": [74, 81, 117, 132, 162, 193, 220, 222, 224, 237, 266, 295], "q = (1/2, 0, 1/2)": [80, 82, 132, 136, 162, 174, 214, 228, 240, 240, 258, 294]}, "dispersion_cm-1": {"(ζ, 0, 0)": {"ζ = 0": [0, 0, 0, 122, 123, 190, 192, 224, 224, 247, 290, 312], "ζ = 3/8*": [77, 78, 122, 130, 165, 170, 209, 222, 229, 256, 262, 298], "ζ = 3/4": [58, 63, 94, 127, 154, 180, 207, 222, 224, 252, 276, 289], "ζ = 9/8*": [48, 53, 67, 121, 131, 186, 189, 223, 225, 228, 291, 304], "ζ = 3/2": [74, 81, 117, 132, 162, 193, 220, 222, 224, 237, 266, 295]}, "(ζ, ζ, 0)": {"ζ = 0": [0, 0, 0, 122, 123, 190, 192, 224, 224, 247, 290, 312], "ζ = 1/6*": [65, 74, 105, 133, 151, 172, 209, 221, 230, 256, 271, 298], "ζ = 1/4": [78, 96, 117, 145, 163, 171, 218, 229, 240, 255, 259, 287], "ζ = 1/3*": [78, 114, 114, 161, 163, 163, 226, 229, 235, 258, 260, 284], "ζ = 1/2": [74, 81, 117, 132, 162, 193, 220, 222, 224, 237, 266, 295]}, "(0, 0, ζ)": {"ζ = 0": [0, 0, 0, 122, 122, 192, 192, 215, 224, 224, 290, 312], "ζ = 3/8*": [16, 16, 25, 122, 122, 191, 191, 212, 224, 224, 292, 311], "ζ = 3/4*": [29, 29, 47, 121, 121, 188, 188, 205, 226, 226, 296, 310], "ζ = 9/8*": [38, 38, 63, 120, 120, 186, 186, 198, 228, 228, 300, 308], "ζ = 3/2": [41, 41, 69, 120, 120, 184, 184, 194, 228, 228, 301, 307]}}, "density_of_states": {"bin_width_cm-1": 20, "percent_of_modes": [0, 1, 3, 10, 5, 6, 9, 4, 11, 4, 7, 18, 8, 6, 8, 1]}, "mean_frequency_cm-1": 183, "mean_frequency_by_element_cm-1": {"Na": 157, "Lu": 105, "S": 235}, "debye_temperature_of_the_mean_frequency_K": 351, "widest_gap_cm-1": 0, "zero_point_energy_meV_per_atom": 34.0, "vibrational_free_energy_meV_per_atom": {"50 K": 34, "100 K": 30, "200 K": 13, "298 K": -15, "600 K": -142, "1000 K": -371}, "vibrational_entropy_J_per_K_mol_atoms": {"50 K": 2.9, "100 K": 9.9, "200 K": 22.6, "298 K": 31.5, "600 K": 48.3, "1000 K": 60.9}, "isochoric_heat_capacity_J_per_K_mol_atoms": {"50 K": 6.0, "100 K": 14.5, "200 K": 21.3, "298 K": 23.2, "600 K": 24.5, "1000 K": 24.8}, "isochoric_specific_heat_at_298_K_J_per_g_K": 0.354, "mean_on_site_force_constant_N_per_m": {"Na": 35, "Lu": 145, "S": 109}, "rms_displacement_along_one_axis_at_298_K_Å": {"Na": 0.126, "Lu": 0.083, "S": 0.086}, "rms_displacement_along_one_axis_at_0_K_Å": {"Na": 0.07, "Lu": 0.034, "S": 0.05}, "rms_displacement_by_axis_at_298_K_Å": {"Na": {"c": 0.118, "perpendicular to c": 0.13}, "Lu": {"c": 0.093, "perpendicular to c": 0.077}, "S": {"c": 0.089, "perpendicular to c": 0.084}}}, "structure": {"cell": {"a": 3.886, "c": 19.825}, "sites": [["Na", "3a", 0, 0, 0], ["Lu", "3b", 0, 0, 0.5], ["S", "6c", 0, 0, 0.2414]], "relaxed_in": "r²SCAN", "starting_structure": "a measured one from the Crystallography Open Database"}, "ground_state": {"method": "r²SCAN", "program": "dft", "energy_above_hull_meV_per_atom": 0, "magnetic_order": "none"}, "notes_on_the_results": {"notes": ["The zone's boundary is listed only where a wave doubles the cell. The softest mode there has 81% of its kinetic energy on Lu and 19% on S, and moves the atoms mostly perpendicular to c. Lu moves furthest.", "The spectrum has no gap wider than 6 cm⁻¹."]}, "run_times": {"this_property": ["r²SCAN single point, 19 runs: from 9 s (4 atoms, 256 k-points) to 37 s (8 atoms, 128 k-points) on 4 vCPUs, summing to 7.4 min.", "r²SCAN single point, 15 runs (16 atoms, 64 k-points): 14 to 21 s each on 16 vCPUs (AMD EPYC), summing to 4.1 min.", "r²SCAN DFPT permittivity and Born charges with their ground state (4 atoms, 108 k-points, further k-points of its own for the field's response): 9 s on 4 vCPUs (AMD EPYC).", "phonopy, phonon spectrum and thermal properties from given force constants (4 atoms): 1 s on 4 vCPUs (Intel Xeon).", "phonopy, phonon density of states from given force constants (4 atoms): 1 s on 4 vCPUs (Intel Xeon).", "phonopy, phonon dispersion from given force constants (4 atoms): 1 s on 4 vCPUs (Intel Xeon).", "Together these used 96 vCPU-minutes."]}}